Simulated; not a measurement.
{"formula": "VW2Mo", "space_group": "F-43m", "property": "plasma frequency and Fermi velocity", "method": {"name": "r²SCAN", "program": "The DFT code and BoltzTraP2 26.3.1", "known_error": "In our tests on 28 metals, its plasma frequencies missed the measured ones by 13% in the median and were mostly too high, most of all in the magnets Fe and FeSn, at 1.7 and 2.6 times the measured."}, "notes": ["BoltzTraP2 interpolated the bands from 286 irreducible k-points. The sums over the Fermi surface are at 300 K, without spin–orbit coupling. The plasma frequency is Drude's, unscreened. All electrons are taken to have one mean free path λ, which isn't calculated. Correlations that make electrons heavier are left out."], "structure": {"cell": {"a": 6.236}, "sites": [["V", "4a", 0, 0, 0], ["W", "4b", 0.5, 0.5, 0.5], ["W", "4c", 0.25, 0.25, 0.25], ["Mo", "4d", 0.75, 0.75, 0.75]], "relaxed_in": "r²SCAN", "starting_structure": "a calculated one from the Open Quantum Materials Database"}, "values": {"plasma_frequency_eV": 6.99, "rms_fermi_velocity_1e5_m_per_s": 8.23, "resistivity_times_mean_free_path_1e-16_ohm_m2": 8.91}, "ground_state": {"method": "r²SCAN", "program": "dft", "energy_above_hull_meV_per_atom": 2, "magnetic_order": "none"}, "notes_on_the_results": {"notes": ["On their own k-mesh, these sums have 0.42 states per eV and atom at the Fermi level."]}, "run_times": {"this_property": ["r²SCAN single point with band energies, 5 runs (4 atoms, 9×9×9 k-mesh): from 8 s (bands at 56 k-points) to 14 s (bands at 320 k-points) on 4 vCPUs (AMD EPYC), summing to 57 s.", "BoltzTraP2, band interpolation and Boltzmann transport, 3 runs (4 atoms, 5 bands): from 10 s (56 irreducible k-points) to 11 s (120 irreducible k-points) on 4 vCPUs (Intel Xeon), summing to 31 s.", "Together these used 5.9 vCPU-minutes."]}}